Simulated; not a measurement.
{"formula": "ErPdSb", "space_group": "F-43m", "property": "the elastic constants, and the bulk, shear and Young's moduli", "method": {"name": "small strains, starting from the crystal as relaxed in PBE+D3", "program": "our DFT code", "run_in": "PBE+D3", "as_run": ["Our DFT code strained the relaxed crystal, in PBE+D3."], "in_general": "The cell is strained slightly along each independent direction, its atoms are relaxed, and the elastic constants are read from the stresses, in the ground state's own method and magnetic order. The moduli are Hill's means for a dense polycrystal at 0 K. They say how a perfect crystal gives at first, and nothing of when it yields or breaks. Our DFT code, VASP or ABINIT gives the forces and stresses, and our own scripts fit the constants to them. Outside our DFT code they also relax the atoms, and they correct VASP's stress for its cutoff.", "caveats": ["Our PAW files hold the 4f electrons of Er in the core, as those of a trivalent ion, so its 4f moments and levels are left out unless a method treats that shell by name."]}, "notes": ["Our DFT code strained the relaxed crystal, in PBE+D3."], "values": {"bulk_modulus_in_GPa": 101, "shear_modulus_in_GPa": 49, "Young's_modulus_in_GPa": 127}, "structure": {"cell": {"a": 6.48}, "sites": [["Er", "4a", 0, 0, 0], ["Pd", "4c", 0.25, 0.25, 0.25], ["Sb", "4b", 0.5, 0.5, 0.5]], "relaxed_in": "PBE+D3", "starting_structure": "a calculated one from the Materials Project"}, "notes_on_the_results": {"notes": ["Elastic constants in GPa (atoms relaxed under strains of about 1%): C₁₁ = 159, C₁₂ = 71.3, C₄₄ = 53.1.", "A polycrystal, by Hill's mean: bulk modulus 101 GPa, shear modulus 49.3 GPa, Young's modulus 127 GPa, Poisson's ratio 0.29."]}, "run_times": {"this_calculation": ["Our DFT code, PBE+D3 relaxation in a fixed cell for the elastic constants, 2 runs (3 atoms, 16×16×16 k-mesh): 18 s (3 steps) and 19 s (4 steps) on 16 vCPUs (AMD EPYC)."]}}